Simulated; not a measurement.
{"formula": "MnRu6Si5", "space_group": "Cmmm", "property": "electric field gradients and quadrupole couplings", "method": {"name": "r²SCAN", "program": "dft", "known_error": "In our tests on 74 crystals, none a known magnet or with a U, 83 quadrupole couplings lay typically 10% from the measured ones, but small ones can be far off, and in four salts with nearly degenerate d orbitals Fe's Mössbauer splittings were mostly 1.6 to 3 times too large."}, "notes": ["The gradients are for atoms at rest. Vzz is the tensor's principal value of largest size. A coupling is the size of eQVzz/h, for the isotope's tabulated quadrupole moment Q (Stone, IAEA, INDC(NDS)-0833, 2021). A site's number counts its element's sites in the structure's order.", "The gradients are those of the magnetic state, whose order, uneven filling of the orbitals or slight distortion can give a site a gradient or an asymmetry that the structure's symmetry forbids. Where it makes a site's atoms differ, the largest is given. An NQR line leaves out the hyperfine field of that order, which would split it.", "The remaining notes are on the crystal's structure and ground state.", "r²SCAN can give a metal moments that are too large, or that the real one lacks, and can choose the wrong order."], "caution": "Some of these results are doubtful; see the notes after them.", "values": {"sites": {"Mn": {"Vzz_1e21_V_per_m2": -0.97, "asymmetry": 0.31, "Vzz_axis": "along c", "isotope": "55Mn", "quadrupole_coupling_size_MHz": 7.76, "highest_NQR_line_MHz": 2.29}, "Ru1": {"Vzz_1e21_V_per_m2": -1.48, "asymmetry": 0.88, "isotope": "101Ru", "quadrupole_coupling_size_MHz": 16.5, "highest_NQR_line_MHz": 4.45}, "Ru2": {"Vzz_1e21_V_per_m2": 0.99, "asymmetry": 0.93, "isotope": "101Ru", "quadrupole_coupling_size_MHz": 11.1, "highest_NQR_line_MHz": 2.96}, "Si1": {"Vzz_1e21_V_per_m2": 2.05, "asymmetry": 0.91}, "Si2": {"Vzz_1e21_V_per_m2": 1.05, "asymmetry": 0.21}, "Si3": {"Vzz_1e21_V_per_m2": -0.41, "asymmetry": 0.72}}}, "structure": {"cell": {"a": 4.127, "b": 12.423, "c": 5.845}, "sites": [["Mn", "2a", 0, 0, 0], ["Ru", "4l", 0, 0.5, 0.2602], ["Ru", "8n", 0, 0.17, 0.2533], ["Si", "2d", 0, 0, 0.5], ["Si", "4i", 0, 0.3377, 0], ["Si", "4j", 0, 0.3323, 0.5]], "relaxed_in": "r²SCAN", "starting_structure": "a calculated one from the Alexandria database"}, "ground_state": {"method": "r²SCAN", "program": "dft", "energy_above_hull_meV_per_atom": 5, "magnetic_order": "antiferromagnetic"}, "notes_on_the_results": {"notes": ["At Mn, a coarser mesh of k-points changes the gradient by 18%.", "By Löwdin's projections, Mn's d orbitals hold 5.59 electrons, and dxy + dx²−y² − (dxz + dyz)/2 − dz² is −0.03, with z along the axis of Vzz. These counts move charge from anions to cations, so they compare only between sites with like neighbours, and to about 0.03 electron. A positive imbalance makes Vzz more positive, but uneven p orbitals, which aren't counted, often outweigh it.", "At Ru1, Ru2, Si1, Si2 and Si3, a coarser mesh of k-points may change the gradient by up to a quarter, or by 0.04 × 10²¹ V/m² where it is small.", "Where the asymmetry is near 1, Vzz's sign and axis say little."]}, "run_times": {"this_property": ["r²SCAN single point with electric field gradients, 2 runs (24 atoms, spin-polarised): 37 s (288 k-points) and 61 s (640 k-points) on 16 vCPUs (AMD EPYC).", "r²SCAN single point (24 atoms, 288 k-points, spin-polarised): 49 s on 16 vCPUs (AMD EPYC).", "Together these used 39 vCPU-minutes."]}}